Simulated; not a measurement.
{"formula": "LuAlO3", "space_group": "R-3c", "property": "band gap under pressure", "method": {"name": "r²SCAN, from cells of slightly less and more volume with the shape and atoms relaxed, at 0 K", "program": "dft", "known_error": "In our tests of r²SCAN on nine mostly stiff crystals without moments, the gap's dE/d ln V was on average 1.0 eV from the measured one and its dE/dP 7 meV per GPa, though a soft crystal's error per GPa can be many times that."}, "notes": ["The remaining notes are on the crystal's structure and ground state.", "The gap in r²SCAN is typically 20 to 30% too narrow, by our tests."], "caution": "Some of these results are doubtful; see the notes after them.", "values": {"gap_slope_with_pressure_meV_per_GPa": 36.4, "gap_slope_with_log_volume_eV": -7.84, "least_direct_gap_slope_with_log_volume_eV": -7.84, "hydrostatic_bulk_modulus_GPa": 215}, "structure": {"cell": {"a": 5.225, "c": 12.522}, "sites": [["Lu", "6a", 0, 0, 0.25], ["Al", "6b", 0, 0, 0], ["O", "18e", 0.4168, 0, 0.25]], "relaxed_in": "r²SCAN", "starting_structure": "a calculated one from the Open Quantum Materials Database"}, "ground_state": {"method": "r²SCAN", "program": "dft", "energy_above_hull_meV_per_atom": 63, "band_gap_eV": 6.04, "magnetic_order": "none"}, "notes_on_the_results": {"notes": ["With 2% less and more volume (steps of 0.02 in ln V), and the shape and atoms relaxed, the pressure changes by +4.48 and −4.12 GPa, which is a bulk modulus of 215 GPa. Each 1% of volume changes a by 0.29% and c by 0.41%.", "The r²SCAN gap changes by +155 meV when squeezed and by −159 meV when stretched, so dE/d ln V is −7.84 eV and dE/dP is 36.4 meV per GPa.", "The gap stays direct, so the least direct gap has nearly the same slope.", "A small strain leads to a lower energy, so the structure may be unstable, and these results are for it with its symmetry kept.", "The remaining notes are on the crystal's structure and ground state.", "Another structure of this formula, one from the Materials Project in space group Pnma, lies 55 meV per atom below the crystal."]}, "run_times": {"this_property": ["r²SCAN relaxation in a fixed cell, 5 runs (10 atoms, 7×7×7 k-mesh): from 10 s (1 step) to 16 s (3 steps) on 4 vCPUs (AMD EPYC), summing to 58 s.", "r²SCAN single point with band energies, 3 runs (10 atoms, bands at 32 k-points): from 6 s (108 k-points) to 7 s (98 k-points) on 4 vCPUs (AMD EPYC), summing to 19 s.", "Together these used 5.1 vCPU-minutes."]}}